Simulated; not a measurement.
{"formula": "CsCdAlF6", "space_group": "Imma", "property": "orbital make-up of the electronic states", "method": {"name": "r²SCAN, with Löwdin's projections of the states", "program": "our DFT code", "known_error": "In our tests on 61 crystals, our DFT code and VASP agreed within 0.05 eV on a centre and 1 point on a share nine times in ten, but another choice of orbitals often changes a share by 10 to 60% of itself, and typically moves a centre by 0.1 eV, or by 0.3 for an early metal's d and 0.7 for a metal's p."}, "notes": ["Our DFT code projects the states on free atoms' orbitals, made orthogonal by Löwdin's method, and our own script averages over energy, so counts and shares are approximate.", "A shell's centre is the mean energy of the middle 80% of its filled states, over all its element's atoms, and its marks are the means around their 10% and 90% points. Its count includes its share of the bonds, so a formally empty shell has one too.", "What a shell has below the lowest energy that is counted, as in the 2s bands of N, O and F, is left out, so its count can be short.", "In our tests against measurement (in arXiv:1505.05245 and arXiv:2007.11150), r²SCAN put the d states of Zn and Cd 1.6 to 3.2 eV too high.", "Energies are from the valence-band top, and states are counted down to −12 eV, or −17 for Cs 5p and Cd 4d. A shell may have gaps between its marks, so its centre is a mean and needn't be a level. Weight in a distant band can pull a mark far out, and the centre too.", "The shares of the highest filled and the lowest empty state are means over any states that are degenerate with them. Those within 0.3 eV can differ, since a flatter band nearby can outweigh that state.", "The empty d shell of Cs isn't projected on, so the other atoms' shares take in part of that weight.", "These states are calculated without spin–orbit coupling, which would split Cs 5p.", "The remaining notes are on the crystal's structure and ground state.", "The gap of a halide in r²SCAN is typically 25 to 35% too narrow, by our tests."], "caution": "Some of these results are doubtful; see the notes after them.", "structure": {"cell": {"a": 7.248, "b": 7.657, "c": 10.259}, "sites": [["Cs", "4e", 0, 0.25, 0.6048], ["Cd", "4a", 0, 0, 0], ["Al", "4c", 0.25, 0.25, 0.25], ["F", "4e", 0, 0.25, 0.261], ["F", "4e", 0, 0.25, 0.8987], ["F", "16j", 0.2402, 0.0841, 0.1261]], "relaxed_in": "r²SCAN", "starting_structure": "a calculated one from the Alexandria database"}, "values": {"filled_shells": {"Cs 5p": {"electrons_per_atom": 6.0, "centre_eV": -4.83, "lower_mark_eV": -5.2, "upper_mark_eV": -3.9}, "Cd 4d": {"electrons_per_atom": 10.0, "centre_eV": -4.78, "lower_mark_eV": -5.5, "upper_mark_eV": -2.2}, "Al 3p": {"electrons_per_atom": 0.5, "centre_eV": -3.94, "lower_mark_eV": -5.6, "upper_mark_eV": -2.1}, "F 2p": {"electrons_per_atom": 5.7, "centre_eV": -2.18, "lower_mark_eV": -4.7, "upper_mark_eV": -0.8}}, "shares_within_0.3_eV_of_the_valence_band_top_percent": {"F 2p": 76, "Cd 4d": 22, "the rest": 2}, "shares_within_0.3_eV_of_the_conduction_band_bottom_percent": {"F 2p": 7, "Al 3p": 1, "the rest": 92}, "shares_of_the_highest_filled_state_percent": {"F 2p": 76, "Cd 4d": 22, "the rest": 2}, "shares_of_the_lowest_empty_state_percent": {"F 2p": 6, "the rest": 94}}, "ground_state": {"method": "r²SCAN", "program": "our DFT code", "energy_above_hull_meV_per_atom": 0, "magnetic_order": "none"}, "notes_on_the_results": {"notes": ["Cs 5p nowhere holds most of the states, so it has no band of its own.", "The rest of the states lies in shells that aren't named, such as most elements' outer s, or in no orbital, as between the atoms. At the conduction-band bottom it is so large that the named shells are a poor description. Most metals' empty p shells aren't projected on, so their neighbours' counts and shares take in part of that weight."]}, "run_times": {"this_property": ["Our DFT code, r²SCAN single point with density of states (18 atoms, 5×5×5 k-mesh, 10×10×10 k-mesh for the density of states): 23 s on 16 vCPUs (Intel Xeon)."]}}